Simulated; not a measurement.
{"material": "amorphous Si₅₁Ca₄₉ oxide", "nominal_atomic_percent": {"Ca": 19.52, "O": 60.16, "Si": 20.32}, "how_its_cells_were_made": "The learned potential PET-MAD-S 1.6 cooled 6 melts of about 98 atoms (starting temperature 3700 to 4000 K) at 82 to 87 K/ps, with its pressure corrected to DFT's, to 45% of their starting temperature, and then to 300 K in a few ps. VASP, in r²SCAN+rVV10 without spin, then relaxed each glass's atoms and volume at 0 K. Springs kept the hot anions from pairing. So fast a quench leaves more disorder than a real glass has, and the composition may really crystallise or unmix.", "cell": "Number 4 of 6. One cell's values scatter about the glass's.", "atoms_in_the_cell": {"Ca": 19, "O": 59, "Si": 20}, "structure": {"method": "A learned potential's quench, last relaxed in r²SCAN+rVV10 by our DFT code.", "cubic_cell_side_angstrom": 11.036, "positions_angstrom": {"Ca": [[7.35, 2.23, 2.94], [1.26, 1.25, 1.76], [3.88, 2.07, 5.88], [4.47, 0.73, 2.07], [3.85, 9.68, 8.24], [6.83, 5.79, 10.38], [8.92, 0.2, 0.7], [10.29, 0.69, 5.24], [0.09, 9.68, 7.41], [7.29, 9.83, 7.43], [5.29, 7.24, 6.27], [2.48, 5.28, 3.95], [2.21, 9.29, 4.38], [5.39, 1.51, 9.38], [9.47, 5.48, 2.84], [6.77, 3.9, 7.46], [5.31, 7.26, 2.52], [10.16, 7.39, 10.64], [2.92, 5.88, 0.33]], "O": [[8.64, 0.16, 3.06], [8.97, 9.04, 0.65], [6.25, 11.04, 0.75], [8.91, 6.56, 9.0], [9.24, 0.16, 7.32], [8.87, 1.48, 9.7], [7.3, 8.75, 2.72], [1.15, 3.3, 0.32], [9.7, 7.88, 6.64], [2.12, 3.34, 5.08], [8.9, 5.31, 6.68], [3.5, 0.81, 7.85], [8.32, 9.43, 5.04], [6.29, 10.79, 4.02], [5.35, 9.8, 6.4], [1.55, 8.88, 0.07], [1.12, 6.87, 7.6], [6.14, 5.29, 5.79], [4.71, 3.11, 7.85], [8.56, 2.47, 1.03], [7.6, 4.37, 3.63], [10.32, 3.19, 5.45], [5.27, 5.44, 8.81], [3.12, 1.55, 0.3], [2.13, 9.16, 6.68], [3.7, 7.5, 7.83], [1.68, 10.65, 9.17], [2.51, 10.28, 2.18], [5.86, 10.06, 9.36], [5.19, 5.48, 0.95], [8.95, 2.9, 7.52], [10.59, 9.24, 9.5], [0.44, 1.78, 3.7], [3.16, 7.67, 1.76], [4.7, 8.65, 4.18], [8.07, 6.61, 1.21], [9.69, 7.35, 3.94], [2.69, 7.0, 5.36], [10.91, 5.63, 0.95], [4.08, 9.6, 0.18], [6.36, 8.33, 0.39], [0.93, 0.83, 6.92], [0.4, 4.53, 3.54], [0.18, 4.38, 7.55], [7.25, 7.53, 7.24], [1.7, 2.26, 9.1], [5.36, 2.83, 1.94], [5.02, 5.04, 3.48], [3.5, 3.89, 10.1], [5.87, 2.83, 4.87], [7.22, 3.54, 9.9], [10.92, 9.53, 5.02], [3.1, 4.36, 1.94], [3.82, 0.11, 4.55], [9.84, 3.9, 10.24], [1.02, 5.39, 9.78], [6.96, 1.29, 7.85], [0.12, 0.12, 0.3], [2.75, 4.86, 7.83]], "Si": [[5.0, 10.1, 4.85], [1.27, 5.36, 8.16], [2.81, 9.11, 1.12], [1.92, 0.94, 8.16], [9.71, 8.44, 5.05], [6.22, 4.37, 4.49], [4.11, 4.39, 8.6], [4.71, 4.29, 1.97], [8.67, 6.82, 7.44], [2.42, 2.7, 10.48], [2.43, 7.58, 6.84], [7.81, 8.18, 1.26], [0.64, 3.22, 4.41], [0.12, 4.51, 10.91], [7.7, 10.05, 3.66], [9.88, 4.01, 6.77], [0.66, 10.05, 10.32], [8.56, 2.92, 10.53], [8.55, 1.4, 8.08], [5.71, 9.78, 10.93]]}}, "density": {"method": "The volume that VASP's r²SCAN+rVV10 gave after the learned potential's quench.", "known_error": "It was 4% from the measured density (root mean square) in 45 oxide glasses and dense films.", "g_per_cm3": 2.8}, "thermal_conductivity": {"method": "Calculated by the harmonic theory of Allen and Feldman, in r²SCAN+rVV10 without spin, by our plane-wave PAW DFT code. That relaxed the cell's atoms again at its volume, to 0.003 eV/Å, and found its force constants by perturbation theory, at 500 eV and Γ. They were interpolated to 4×4×4 wavevectors, with the long-ranged forces of the Born charges. A mode's diffusivity sums its couplings to the others by the heat flux, and we gave that sum's delta function a Gaussian's standard deviation of 1.2 meV, which is four spacings of the lower half of the modes. The modes have Bose–Einstein statistics, and the structure is frozen at every temperature. Anharmonicity, the long free paths of sound waves, any electrons' heat and a film's interfaces are left out.", "known_error": "It usually reads low, and it failed its check on films. For about 55 bulk oxide glasses at room temperature, it gave a median 0.8 of the measured value, and 0.65 to 1.1 for eight in ten. About a quarter of those were measured as diffusivities, which we multiplied by our own heat capacities. For 19 oxide and nitride films the median was 0.8 too, but that range was 0.5 to 1.6, and it predicted the changes between one laboratory's films no better than assuming none. In–Zn and In–Ga–Zn oxides read 0.45 to 0.75, and no oxide of Hf or Zr could be checked. Other temperatures are nearly unchecked, and the cold values can be much lower still, as Si₃N₄'s was at 100 K.", "cautions": ["Some of these results are doubtful; see the notes after them."], "at_300_k_w_per_m_k": 0.778, "along_x_y_and_z_at_300_k_w_per_m_k": [0.765, 0.824, 0.744], "by_temperature_w_per_m_k": {"100 K": 0.439, "150 K": 0.583, "200 K": 0.673, "250 K": 0.734, "300 K": 0.778, "400 K": 0.836, "500 K": 0.872, "600 K": 0.895}, "notes_on_the_results": {"cautions": ["In this cell, some interpolated modes away from Γ are imaginary, and are left out."]}}, "dielectric_response": {"method": "Perturbation theory in r²SCAN+rVV10 by our DFT code, on a shifted 2×2×2 mesh, with the ions' part from the harmonic modes at Γ. One soft mode can dominate that part in a cell.", "known_error": "These weren't themselves checked against measurements. In 356 oxide cells both constants were a median 2% above those of a method in VASP, whose static constant erred by about 25% against measured oxides. That one was 1.6 to 1.8 times too high for five of nine films with much La or Zr, and only 0.4 to 0.6 of the four highest measured constants, those of Nb₂O₅, SrTa₂O₆, LaLuO₃ and a bismuth borate.", "electronic_dielectric_constant": 2.68, "static_dielectric_constant": 10.0, "mean_born_charges_e": {"Ca": 2.35, "O": -1.78, "Si": 3.02}}, "run_times": ["r²SCAN+rVV10 relaxation, perturbation theory with a field and Allen–Feldman sums in our DFT code (98 atoms): 419 s on 16 vCPUs (AMD EPYC)."]}